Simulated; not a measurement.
{"formula": "SrCaN4", "space_group": "C2", "property": "phonon spectrum", "method": {"name": "harmonic phonons by finite displacements in r²SCAN", "program": "The DFT code for the forces and phonopy 4.13 for the dynamical matrices, with our own scripts for the force constants, their interpolation and the sums", "known_error": "In our tests on crystals that r²SCAN makes magnetic metals, the highest optical frequency at Γ, without any longitudinal shift, was typically 4% from the measured one and at worst 19% (12 crystals), but it gave a stable ferromagnet (hcp Co) a large imaginary mode in two programs. Those tests had phonopy's usual interpolation, and not this one, which hasn't been tested against measurement. It's least sure for the softest sound waves, which it can make too stiff or too soft, and so for the displacements, above all in layers, chains or molecules."}, "notes": ["The force constants are from frozen waves at 6 distinct wavevectors, on a superlattice that is at least 7 Å across. One further wave was calculated apart, and the interpolation doesn't use it.", "The electrons are smeared by 0.15 eV, which weakens any anomaly that comes from the Fermi surface.", "On a superlattice under 10 Å across the displacements may be off by 5% or more, since it has few of the long waves on which they rest.", "The sums over the modes are given whether or not the crystal survives to each temperature, and leave out anharmonicity, thermal expansion, the electrons' part and the spins' part.", "The k-points can move a metal's low modes far: in our tests a denser mesh raised one by half in one metal, and made a large imaginary one real in another.", "The spectrum is that of this magnetic state, and weak moments that the real metal lacks could hide an instability.", "An instability that the Fermi surface causes between the calculated wavevectors could be missed, as could a weak one to a uniform strain.", "The Debye temperature is that of a Debye spectrum with the same mean frequency, and can lie far from the usual one, which rests on the sound waves.", "Wavevectors q are in the reciprocal axes of the conventional cell."], "caution": "The crystal's structure or ground state is in some doubt; see the notes after the results.", "structure": {"cell": {"a": 6.417, "b": 4.1, "c": 6.689, "beta": 105.2}, "sites": [["Sr", "2a", 0, 0, 0], ["Ca", "2b", 0, 0.6057, 0.5], ["N", "4c", 0.1999, 0.1756, 0.6834], ["N", "4c", 0.2022, 0.4455, 0.2113]], "relaxed_in": "r²SCAN", "starting_structure": "a calculated one from the Open Quantum Materials Database"}, "values": {"has_imaginary_modes": false, "highest_frequency_cm-1": 1544, "optical_frequencies_at_gamma_cm-1": [139, 161, 166, 198, 212, 267, 276, 309, 323, 340, 347, 350, 376, 1403, 1544], "frequencies_at_zone_boundary_cm-1": {"q = (0, 0, 1/2)": [68, 71, 104, 114, 141, 155, 198, 208, 261, 274, 317, 320, 338, 342, 345, 367, 1455, 1491], "q = (1/2, 1/2, 0)": [94, 112, 140, 159, 165, 180, 211, 238, 256, 276, 310, 315, 328, 351, 352, 368, 1377, 1408], "q = (1, 0, 1/2)": [94, 103, 145, 175, 176, 181, 192, 198, 275, 287, 326, 326, 338, 341, 344, 362, 1382, 1388], "q = (1/2, 1/2, 1/2)": [104, 110, 145, 147, 160, 175, 206, 245, 248, 273, 291, 327, 332, 339, 362, 367, 1367, 1416], "q = (1, 0, 0)": [107, 111, 143, 154, 177, 177, 194, 217, 276, 285, 302, 328, 338, 345, 352, 373, 1383, 1385]}, "dispersion_cm-1": {"(ζ, 0, 0)": {"ζ = 0": [0, 0, 0, 139, 161, 166, 198, 212, 267, 276, 309, 323, 340, 347, 350, 376, 1403, 1544], "ζ = 1/4*": [46, 47, 67, 147, 163, 166, 200, 209, 268, 273, 314, 321, 336, 341, 354, 375, 1400, 1520], "ζ = 1/2*": [83, 88, 115, 162, 166, 167, 197, 209, 270, 273, 310, 325, 331, 339, 359, 370, 1394, 1463], "ζ = 3/4*": [102, 111, 136, 160, 161, 185, 191, 215, 273, 280, 306, 325, 333, 347, 355, 370, 1388, 1407], "ζ = 1": [107, 111, 143, 154, 177, 177, 194, 217, 276, 285, 302, 328, 338, 345, 352, 373, 1383, 1385]}, "(0, ζ, 0)": {"ζ = 0": [0, 0, 0, 139, 161, 166, 198, 212, 267, 276, 309, 323, 340, 347, 350, 376, 1403, 1544], "ζ = 1/4*": [66, 75, 96, 151, 163, 169, 213, 219, 266, 272, 296, 317, 332, 343, 361, 369, 1390, 1496], "ζ = 1/2*": [112, 131, 139, 160, 162, 171, 221, 233, 252, 279, 294, 322, 323, 339, 365, 368, 1371, 1417], "ζ = 3/4*": [109, 124, 141, 173, 178, 185, 197, 230, 260, 281, 290, 314, 333, 347, 360, 376, 1375, 1385], "ζ = 1": [107, 111, 143, 154, 177, 177, 194, 217, 276, 285, 302, 328, 338, 345, 352, 373, 1383, 1385]}, "(0, 0, ζ)": {"ζ = 0": [0, 0, 0, 139, 161, 166, 198, 212, 267, 276, 309, 323, 340, 347, 350, 376, 1403, 1544], "ζ = 1/8*": [22, 24, 36, 136, 161, 163, 198, 212, 266, 275, 309, 323, 340, 346, 351, 374, 1408, 1539], "ζ = 1/4*": [42, 46, 68, 129, 153, 161, 198, 211, 264, 274, 312, 322, 339, 344, 350, 370, 1422, 1525], "ζ = 3/8*": [60, 64, 94, 119, 144, 158, 198, 209, 262, 274, 315, 321, 338, 342, 347, 368, 1441, 1504], "ζ = 1/2": [68, 71, 104, 114, 141, 155, 198, 208, 261, 274, 317, 320, 338, 342, 345, 367, 1455, 1491]}}, "density_of_states": {"bin_width_cm-1": 100, "percent_of_modes": [6, 30, 22, 31, 0, 0, 0, 0, 0, 0, 0, 0, 0, 5, 5, 0]}, "mean_frequency_cm-1": 368, "mean_frequency_by_element_cm-1": {"Sr": 136, "Ca": 181, "N": 473}, "debye_temperature_of_the_mean_frequency_K": 706, "widest_gap_cm-1": 989, "branch_groups": [{"branches": 16, "range_cm-1": [0, 378], "kinetic_energy_percent": {"N": 63, "Ca": 19, "Sr": 19}}, {"branches": 2, "range_cm-1": [1367, 1544], "kinetic_energy_percent": {"N": 100}}], "zero_point_energy_meV_per_atom": 68.4, "vibrational_free_energy_meV_per_atom": {"50 K": 68, "100 K": 67, "200 K": 56, "298 K": 36, "600 K": -60, "1000 K": -242}, "vibrational_entropy_J_per_K_mol_atoms": {"50 K": 1.2, "100 K": 5.6, "200 K": 15.1, "298 K": 22.5, "600 K": 37.5, "1000 K": 49.4}, "isochoric_heat_capacity_J_per_K_mol_atoms": {"50 K": 3.2, "100 K": 9.9, "200 K": 17.2, "298 K": 19.8, "600 K": 22.7, "1000 K": 23.9}, "isochoric_specific_heat_at_298_K_J_per_g_K": 0.647, "mean_on_site_force_constant_N_per_m": {"Sr": 114, "Ca": 89, "N": 333}, "rms_displacement_along_one_axis_at_298_K_Å": {"Sr": 0.083, "Ca": 0.092, "N": 0.096}, "rms_displacement_along_one_axis_at_0_K_Å": {"Sr": 0.04, "Ca": 0.051, "N": 0.064}, "rms_displacement_by_axis_at_298_K_Å": {"Sr": {"a": 0.083, "b": 0.081, "c": 0.086}, "Ca": {"a": 0.093, "b": 0.095, "c": 0.088}, "N": {"a": 0.1, "b": 0.093, "c": 0.095}}}, "ground_state": {"method": "r²SCAN", "program": "dft", "energy_above_hull_meV_per_atom": 27, "magnetic_order": "antiferromagnetic"}, "notes_on_the_results": {"notes": ["For the interpolation, each force constant is shared among its pair's periodic images, with weights that fall as the seventh power of their distance, and the shares are then adjusted to meet Born and Huang's conditions of rotational invariance and zero stress. That leaves the modes at the superlattice's own wavevectors as they were calculated.", "Calculated apart, the lowest mode is 56 cm⁻¹ at q = (1/3, 0, −1/3), where the interpolation gives 66.", "The zone's boundary is listed only where a wave doubles the cell. The softest mode there has 72% of its kinetic energy on Sr, 18% on N and 11% on Ca, and moves the atoms mostly along a. Sr moves furthest.", "The forces are those of its calculated antiferromagnetic order at 0 K.", "The dispersion's lines are in the reciprocal axes of the conventional cell, and run from Γ up to the wave that doubles the primitive cell. A point with * is interpolated, which is least sure for the lowest branches, and can make a real mode imaginary, or an imaginary one real. On a superlattice under 10 Å across, a low mode with * can be off by half or more, as one was in our test of HfVGe.", "The remaining notes are on the crystal's structure and ground state.", "Only some starts reach its moments, and DFT often gives such a metal moments that the real one lacks, so this one's may not be real."]}, "run_times": {"this_property": ["r²SCAN single point, 96 runs (spin-polarised): from 30 s (12 atoms, 480 k-points) to 3.4 min (72 atoms, 84 k-points) on 16 vCPUs (AMD EPYC), summing to 2.0 h.", "phonopy, phonon spectrum and thermal properties from given force constants (6 atoms): 2 s on 4 vCPUs (AMD EPYC).", "phonopy, phonon spectrum and thermal properties from given force constants (6 atoms): 1 s on 1 vCPU (Intel Xeon).", "phonopy, phonon density of states from given force constants (6 atoms): 1 s on 1 vCPU (Intel Xeon).", "phonopy, phonon dispersion from given force constants (6 atoms): 1 s on 1 vCPU (Intel Xeon).", "Together these used 33 vCPU-hours."]}}